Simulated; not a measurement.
{"formula": "Bi2MnSe4", "space_group": "C2/m", "property": "infrared spectrum", "method": {"name": "r²SCAN+rVV10, from the harmonic vibrations at Γ and the Born charges, with those charges from Berry phases, and with the electronic permittivity in HSE06", "program": "dft", "known_error": "In our tests of r²SCAN on 200 measured infrared and Raman lines of 41 crystals, half of the frequencies were within 1.6% and nine in ten within 7%, soft ones worst, but no intensity was compared with a measurement; none of those tests was on a magnet."}, "notes": ["In our tests HSE06's electronic permittivity was 5% below the measured one in MnO, and 7 to 25% below PBEsol+U's in four oxides.", "By symmetry, the optical modes are 12Ag + 6Bg, seen in Raman spectra alone; and 7Au + 14Bu, seen in infrared spectra alone.", "Only a few kinds of bond are examined in naming a mode's motion, so it may also stretch others.", "The magnetic order has less symmetry than the atoms, and the modes are averaged over its domains, so any splitting that it causes is left out.", "The lines are at their harmonic, transverse frequencies. Stability away from Γ wasn't calculated. Intensities are areas, averaged over directions and for a mole of the formula as it's written. A relative one has the largest as 100, and is null where symmetry forbids the line. Brackets give the direction of the field that is absorbed. Only the main shares of the kinetic energy are given.", "The values leave out spin–orbit coupling.", "The remaining notes are on the crystal's structure and ground state.", "Without spin–orbit coupling, the gap in r²SCAN+rVV10 of a compound of Pb, Bi or Po can be far wider than the real one, as it is in PbTe and Bi₂Te₃.", "With spin–orbit coupling a gap in r²SCAN+rVV10 is usually too narrow, so it needn't be nearer the real one than the gap without.", "r²SCAN+rVV10 can choose the wrong magnetic order, or give one to a crystal that really has none."], "caution": "Some of these results are doubtful; see the notes after them.", "values": {"infrared_active_lines": 21, "strongest_line_cm-1": 108, "its_intensity_km_per_mol": 651, "total_intensity_km_per_mol": 3016, "highest_polar_longitudinal_frequency_cm-1": 228, "lines": [{"frequency_cm-1": 12, "symmetry": "Au (∥ b)", "relative_intensity": 4, "raman_active": false, "kinetic_energy": "Bi 56%, Se 37%"}, {"frequency_cm-1": 31, "symmetry": "Bu (⊥ b)", "relative_intensity": 3, "raman_active": false, "kinetic_energy": "Bi 49%, Se 41%"}, {"frequency_cm-1": 33, "symmetry": "Bg", "relative_intensity": null, "raman_active": true, "kinetic_energy": "Bi 90%"}, {"frequency_cm-1": 46, "symmetry": "Bu (⊥ b)", "relative_intensity": 5, "raman_active": false, "kinetic_energy": "Bi 70%, Se 27%"}, {"frequency_cm-1": 47, "symmetry": "Bg", "relative_intensity": null, "raman_active": true, "kinetic_energy": "Bi 87%"}, {"frequency_cm-1": 47, "symmetry": "Ag", "relative_intensity": null, "raman_active": true, "kinetic_energy": "Bi 82%, Se 18%"}, {"frequency_cm-1": 62, "symmetry": "Ag", "relative_intensity": null, "raman_active": true, "kinetic_energy": "Bi 69%, Se 31%"}, {"frequency_cm-1": 71, "symmetry": "Au (∥ b)", "relative_intensity": 51, "raman_active": false, "kinetic_energy": "Se 44%, Bi 35%, Mn 21%", "motion": "stretches Bi–Se"}, {"frequency_cm-1": 71, "symmetry": "Ag", "relative_intensity": null, "raman_active": true, "kinetic_energy": "Bi 72%, Se 28%"}, {"frequency_cm-1": 71, "symmetry": "Bu (⊥ b)", "relative_intensity": 8, "raman_active": false, "kinetic_energy": "Se 51%, Mn 28%, Bi 21%"}, {"frequency_cm-1": 75, "symmetry": "Au (∥ b)", "relative_intensity": 27, "raman_active": false, "kinetic_energy": "Bi 45%, Se 42%", "motion": "stretches Bi–Se"}, {"frequency_cm-1": 77, "symmetry": "Bu (⊥ b)", "relative_intensity": 31, "raman_active": false, "kinetic_energy": "Se 55%, Bi 24%, Mn 22%", "motion": "stretches Bi–Se"}, {"frequency_cm-1": 78, "symmetry": "Ag", "relative_intensity": null, "raman_active": true, "kinetic_energy": "Bi 77%, Se 23%"}, {"frequency_cm-1": 92, "symmetry": "Bg", "relative_intensity": null, "raman_active": true, "kinetic_energy": "Se 93%", "motion": "stretches Bi–Se"}, {"frequency_cm-1": 98, "symmetry": "Ag", "relative_intensity": null, "raman_active": true, "kinetic_energy": "Se 87%"}, {"frequency_cm-1": 100, "symmetry": "Au (∥ b)", "relative_intensity": 70, "raman_active": false, "kinetic_energy": "Mn 63%, Se 34%", "motion": "stretches Mn–Se"}, {"frequency_cm-1": 108, "symmetry": "Bu (⊥ b)", "relative_intensity": 100, "raman_active": false, "kinetic_energy": "Mn 54%, Se 38%", "motion": "stretches Mn–Se"}, {"frequency_cm-1": 109, "symmetry": "Bg", "relative_intensity": null, "raman_active": true, "kinetic_energy": "Se 99%", "motion": "stretches Bi–Se"}, {"frequency_cm-1": 111, "symmetry": "Au (∥ b)", "relative_intensity": 50, "raman_active": false, "kinetic_energy": "Mn 62%, Se 36%", "motion": "stretches Mn–Se"}, {"frequency_cm-1": 119, "symmetry": "Bu (⊥ b)", "relative_intensity": 19, "raman_active": false, "kinetic_energy": "Mn 51%, Se 42%", "motion": "stretches Mn–Se"}, {"frequency_cm-1": 119, "symmetry": "Ag", "relative_intensity": null, "raman_active": true, "kinetic_energy": "Se 90%", "motion": "stretches Bi–Se"}, {"frequency_cm-1": 127, "symmetry": "Bu (⊥ b)", "relative_intensity": 5, "raman_active": false, "kinetic_energy": "Se 58%, Mn 22%, Bi 20%"}, {"frequency_cm-1": 135, "symmetry": "Bg", "relative_intensity": null, "raman_active": true, "kinetic_energy": "Se 92%", "motion": "stretches Bi–Se"}, {"frequency_cm-1": 136, "symmetry": "Bu (⊥ b)", "relative_intensity": 2, "raman_active": false, "kinetic_energy": "Se 49%, Bi 26%, Mn 25%"}, {"frequency_cm-1": 138, "symmetry": "Ag", "relative_intensity": null, "raman_active": true, "kinetic_energy": "Se 90%", "motion": "stretches Bi–Se"}, {"frequency_cm-1": 139, "symmetry": "Bg", "relative_intensity": null, "raman_active": true, "kinetic_energy": "Se 94%", "motion": "stretches Bi–Se"}, {"frequency_cm-1": 141, "symmetry": "Au (∥ b)", "relative_intensity": 0, "raman_active": false, "kinetic_energy": "Se 87%", "motion": "stretches Bi–Se and Mn–Se"}, {"frequency_cm-1": 149, "symmetry": "Bu (⊥ b)", "relative_intensity": 35, "raman_active": false, "kinetic_energy": "Se 81%", "motion": "stretches Bi–Se"}, {"frequency_cm-1": 149, "symmetry": "Au (∥ b)", "relative_intensity": 0, "raman_active": false, "kinetic_energy": "Se 79%, Mn 18%", "motion": "stretches Mn–Se and Bi–Se"}, {"frequency_cm-1": 156, "symmetry": "Ag", "relative_intensity": null, "raman_active": true, "kinetic_energy": "Se 95%", "motion": "stretches Bi–Se"}, {"frequency_cm-1": 158, "symmetry": "Ag", "relative_intensity": null, "raman_active": true, "kinetic_energy": "Se 88%", "motion": "stretches Bi–Se"}, {"frequency_cm-1": 160, "symmetry": "Bu (⊥ b)", "relative_intensity": 16, "raman_active": false, "kinetic_energy": "Se 72%, Mn 18%", "motion": "stretches Bi–Se and Mn–Se"}, {"frequency_cm-1": 164, "symmetry": "Ag", "relative_intensity": null, "raman_active": true, "kinetic_energy": "Se 85%", "motion": "stretches Bi–Se"}, {"frequency_cm-1": 172, "symmetry": "Bu (⊥ b)", "relative_intensity": 10, "raman_active": false, "kinetic_energy": "Se 53%, Mn 31%, Bi 16%", "motion": "stretches Bi–Se and Mn–Se"}, {"frequency_cm-1": 172, "symmetry": "Ag", "relative_intensity": null, "raman_active": true, "kinetic_energy": "Se 79%, Bi 21%", "motion": "stretches Bi–Se"}, {"frequency_cm-1": 176, "symmetry": "Bu (⊥ b)", "relative_intensity": 10, "raman_active": false, "kinetic_energy": "Se 61%, Mn 23%, Bi 15%", "motion": "stretches Bi–Se and Mn–Se"}, {"frequency_cm-1": 181, "symmetry": "Ag", "relative_intensity": null, "raman_active": true, "kinetic_energy": "Se 86%", "motion": "stretches Bi–Se"}, {"frequency_cm-1": 192, "symmetry": "Bu (⊥ b)", "relative_intensity": 4, "raman_active": false, "kinetic_energy": "Se 59%, Mn 25%, Bi 17%", "motion": "stretches Bi–Se and Mn–Se"}, {"frequency_cm-1": 219, "symmetry": "Bu (⊥ b)", "relative_intensity": 12, "raman_active": false, "kinetic_energy": "Mn 65%, Se 33%", "motion": "stretches Mn–Se"}]}, "structure": {"cell": {"a": 13.221, "b": 4.057, "c": 15.274, "beta": 115.54}, "sites": [["Bi", "4i", 0.2201, 0, 0.3714], ["Bi", "4i", 0.3518, 0, 0.1398], ["Mn", "2a", 0, 0, 0], ["Mn", "2c", 0, 0, 0.5], ["Se", "4i", 0.0144, 0, 0.1747], ["Se", "4i", 0.1663, 0, 0.6797], ["Se", "4i", 0.3425, 0, 0.9561], ["Se", "4i", 0.4015, 0, 0.557]], "relaxed_in": "r²SCAN+rVV10", "starting_structure": "a calculated one from the Materials Project"}, "ground_state": {"method": "r²SCAN+rVV10", "program": "dft", "energy_above_hull_meV_per_atom": 1, "magnetic_order": "antiferromagnetic"}, "notes_on_the_results": {"notes": ["The Born charges, as means over directions and each element's atoms, are 5.04 for Bi, 3.07 for Mn and −3.29 for Se. A line's dipole needn't follow from the mean Born charges, since their principal values run from 3.97 to 6.53 for Bi, from 1.71 to 4.28 for Mn and from −4.70 to −1.71 for Se.", "The polar mode at 12 cm⁻¹ is so soft that it would need more k-points than we allow.", "The lowest vibration at Γ, at 12 cm⁻¹, is too near zero to tell whether the crystal would distort.", "The remaining notes are on the crystal's structure and ground state.", "The ground state's band edges weren't searched for again with spin–orbit coupling, so its gap with that may be too wide."]}, "run_times": {"this_property": ["r²SCAN+rVV10 finite-difference Γ-point phonons with their ground state (28 atoms, 40 k-points, spin-polarised): 4.2 h on 16 vCPUs (AMD EPYC).", "r²SCAN+rVV10 single point with Berry-phase polarisation, 43 runs (28 atoms, 90 k-points, spin-polarised): 13 to 34 min each on 16 vCPUs (AMD EPYC), summing to 18 h.", "HSE06 single point (28 atoms, 18 k-points, spin-polarised): 2.4 min on 16 vCPUs (AMD EPYC).", "HSE06 DFPT permittivity and Born charges with their ground state (28 atoms, 18 k-points, further k-points of its own for the field's response, spin-polarised): 7.6 h on 32 vCPUs (AMD EPYC).", "Together these used 603 vCPU-hours."]}}